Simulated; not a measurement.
{"formula": "Cu2HfSe3", "space_group": "C2/m", "property": "point defect", "of": {"defect": "interstitial H"}, "method": {"name": "r²SCAN supercell at one k-point, searched from several starting structures in PBEsol, corrected for its size, and set against HSE06's band edges", "program": "VASP 6.6.1, with our DFT code for the band edges and the permittivity, and pydefect 0.10.1 for the correction", "known_error": "Hydrogen's levels were 0.07 eV from measured ones on average in eight semiconductors; formation energies were 0.5 eV off for Schottky and Frenkel pairs, nearly all in halides, and a like calculation of neutral oxygen vacancies was 0.8 eV off."}, "notes": ["Charges from +1 to −1 were calculated, in a supercell of 48 atoms whose images lie 10.3 Å apart. There, at one mean-value k-point, away from Γ, VASP relaxed twelve defect structures with PBEsol, and then, with r²SCAN, the best at each charge that the defect held. A relaxation stops, often at its first step in the second functional, once it is predicted to gain under 4 meV more in the first or 8 meV in the second, and that gain is counted. One that runs out of steps may have up to 50 meV left. The size correction (after Kumagai and Oba) uses a static permittivity of 10 to 22 by axis.", "H₂ is taken as no richer than at 1000 K and 1 bar, and all else is at 0 K.", "Only its likeliest places were calculated, so a lower one may have been missed. Only the nearest neighbours are listed, so longer bonds may be left out.", "The remaining notes are on the crystal's structure and ground state.", "r²SCAN puts Cu's and Ag's filled d levels too high, so such a compound's gap is typically 0.6 to 1.1 eV too narrow, and can close."], "caution": "Some of these results are doubtful; see the notes after them.", "structure": {"cell": {"a": 19.151, "b": 3.855, "c": 6.842, "beta": 96.83}, "sites": [["Cu", "4i", 0.045, 0, 0.1596], ["Cu", "4i", 0.2906, 0, 0.5587], ["Hf", "4i", 0.3524, 0, 0.9525], ["Se", "4i", 0.0848, 0, 0.8328], ["Se", "4i", 0.2459, 0, 0.2153], ["Se", "4i", 0.4161, 0, 0.6451]], "relaxed_in": "r²SCAN", "starting_structure": "a calculated one, made by putting other elements into a structure from the Materials Project or the Crystallography Open Database and relaxing it with the learned potential PET-OMat"}, "values": {"host_band_gap_eV": 1.27, "stable_charges": [1, -1], "transition_levels": [{"charges": "+1/-1", "above_valence_band_eV": 0.82, "below_conduction_band_eV": 0.45}], "formation_energy_with_fermi_level_at_valence_band_top_eV": {"+1": 1.14, "0": 2.15, "-1": 2.78}, "formation_energy_with_fermi_level_in_mid_gap_eV": 1.77, "growth_for_these_energies": {"favours_the_defect": "most", "chemical_potentials_from_elements_at_0_K_eV": {"H": -0.71}, "in_equilibrium_with": ["H₂ gas at 1000 K and 1 bar"]}, "capture_of_a_carrier": {"charge_before": 0, "captures": "electron", "zero_phonon_line_eV": 0.64, "relaxation_energy_eV": 0.64, "mean_phonon_energy_meV": null, "huang_rhys_factor": null, "classical_barrier_to_nonradiative_capture_eV": null, "emission_peak_if_radiative_eV": null, "emission_width_at_300_K_eV": null}}, "ground_state": {"method": "r²SCAN", "program": "our DFT code", "energy_above_hull_meV_per_atom": 0, "magnetic_order": "none"}, "notes_on_the_results": {"notes": ["Aligned by the mean electrostatic potential, HSE06's valence-band top lies 0.42 eV below r²SCAN's, and its conduction-band bottom 0.10 eV above r²SCAN's, whose gap is 0.75 eV with the supercell's settings. These values leave out spin–orbit coupling, which narrows the ground state's gap by 0.04 eV. Unless it is said below, a deep level stays put while those edges move, so its depth changes by that edge's shift.", "The level (+1/−1) takes more than one electron at once (negative U), and there the charge 0 lies 0.19 eV higher.", "At a charge of +1, it has 1 Se at 1.51 Å. At a charge of −1, it has 3 Cu at 1.71 to 1.76 Å.", "At a charge of 0 the defect can capture an electron from the conduction-band bottom, which frees 0.64 eV. The atoms then rearrange, by 9.0 amu^½ Å in mass-weighted distance, and give 0.64 eV to phonons, which is more than that, so it gives off no light. Of that relaxation, 0.11 eV is the correction for the cell's size, mostly for the ions' polarisation beyond it. The motion and its forces are only those within the cell. An atom moves by 1.5 Å or more, so that distance is too long if a like site lies nearer. By the forces that set off that motion, the phonons' mean energy is 64 meV, and so the Huang–Rhys factor is 10.0. The two states' parabolas cross 0.00 eV up, which is the classical barrier to capture without light. Any error in HSE06's gap passes into these energies. This capture is at the level (0/−1), 0.63 eV above the valence-band top and 0.64 eV below the conduction-band bottom. That isn't among the levels above, since the state at a charge of 0 misses being stable by 0.19 eV where it comes nearest. In that state, with one unpaired electron and 71% of the atoms' spin on one Cu, one Hf, two Se and one H, it has 1 Cu at 1.67 Å and 1 Hf at 1.93 Å. One pair of parabolas doesn't describe so long a move, so the phonons' energy, the Huang–Rhys factor and the barrier can't be trusted. In our tests in GaN, this method's emission peaks were 0.15 to 0.9 eV too low.", "In r²SCAN the lowest state at a charge of −1 came from the proton's own structure, and lies 0.31 eV below the best from the other starting structures.", "These further numbers aren't settled. At a charge of 0 the search for a trapped electron found one that is bound by 0.05 eV, but only 17% of it lies on its leading atom. The distortion that traps the electron costs 0.35 eV, so that its light would peak at 0.87 eV."]}, "run_times": {"this_property": ["Our DFT code, r²SCAN single point (12 atoms, 36 k-points): 31 s on 4 vCPUs (Intel Xeon).", "Our DFT code, HSE06 single point with band energies (12 atoms, 64 k-points, bands at 3 k-points): 5.1 min on 16 vCPUs (Intel Xeon).", "Our DFT code, r²SCAN single point with band energies (12 atoms, 100 k-points, bands at 4 k-points): 23 s on 4 vCPUs (Intel Xeon).", "Our DFT code, r²SCAN DFPT Γ-point phonons, permittivity and Born charges with their ground state (12 atoms, 135 k-points, 600-point k-mesh for the density and further k-points of its own for the field's response): 11 min on 16 vCPUs (Intel Xeon).", "pydefect, finite-size charge corrections, 21 runs: 2 to 3 s each on 4 vCPUs (AMD EPYC), summing to 48 s.", "Its runs, timed or not, include those on the perfect crystal, and any on an element, but not those behind its hull of competing phases."]}}